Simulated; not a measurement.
{"material": "amorphous Si₅₅B₃₆Al₉ oxide", "family": "silicate glasses and oxynitrides", "design": {"base": "Si", "second": "B", "second_percent": 36, "third": "Al", "third_percent": 9, "fourth": null, "fourth_percent": 0, "nitrogen": 0}, "nominal_atomic_percent": {"Al": 3.24, "B": 12.97, "O": 63.96, "Si": 19.82}, "method": "One cell of this glass, which learned potentials quenched from the melt and DFT then relaxed. One cell's values scatter about the glass's. Springs kept the hot anions from pairing. So fast a quench leaves more disorder than a real glass has, and the composition may really crystallise or unmix. VASP then calculated the cells in r²SCAN+rVV10 at one k-point, without spin. A cell counts as relaxed if no force is over 0.15 eV/Å. A learned potential proposes how the ions follow a strain or a field, and directions in which it slides are pinned. That can leave one cell's modulus a fifth too high. The moduli are Voigt's averages, an upper bound. Neighbours are counted within 1.32 times the cation's usual distance to its three nearest anions, and their means are over the cations. The mean bond length averages each kind of bond's median. The formation energy is from the elements' crystals and molecules, whose runs had their own cutoff and k-meshes, with no correction. The electrons' responses are plain r²SCAN's. The spectrum is of independent electrons on a finer mesh, with the empty bands raised by HSE06's shift. Tauc's line is fitted where α is 30,000 to 200,000 per cm, and no gap is given where it ends well below the cells' lowest transitions. The index is at 633 nm, from ε∞ in a finite field, with that spectrum's dispersion.", "check_against_measurements": {"summary": "Against measurements on dense films and bulk glasses of oxides and oxynitrides, this method's mean error, and its root-mean-square error in a change, were: density 1% low and 5% (45 cases); Young's modulus 18% low and 21% (29 cases); index 1% high and 3% (34 cases); dielectric constant κ 3% low and 37% (76 cases); Tauc gap 13% low and 23% (31 cases, and 1 with no value). Over amorphous materials of all sorts, they were 1% high and 2% for 50 bond lengths, and 1% high and 13% for 53 coordination numbers. No formation energy or thermal conductivity was compared.", "properties": {"density": {"bar": "met", "least_change_taken_as_resolved": "12%"}, "Young's modulus": {"bar": "missed, with an error in a change of 21% (23% among films), against a bar of 11% and 64% for predicting no change", "least_change_taken_as_resolved": "26%"}, "refractive index": {"bar": "missed, with an error in a change of 4.1% among films, against a bar of 3.5% and 19% for predicting no change", "least_change_taken_as_resolved": "7%"}, "dielectric constant κ": {"bar": "missed, with an error in a change of 37% (45% among films), against a bar of 15% and 90% for predicting no change", "least_change_taken_as_resolved": "57%"}, "Tauc gap": {"bar": "missed, with an error in a change of 23%, against a bar of 9% and 39% for predicting no change", "least_change_taken_as_resolved": "26%"}, "mean bond length": {"bar": "missed, with an error in a change of 2.7% among films, against a bar of 2% and 22% for predicting no change", "least_change_taken_as_resolved": "4%"}, "mean coordination number": {"bar": "missed, with an error in a change of 13% (15% among films), against a bar of 10% and 69% for predicting no change", "least_change_taken_as_resolved": "17%"}}}, "atoms_in_the_cell": {"Al": 3, "B": 13, "O": 62, "Si": 19}, "density_g_per_cm3": 2.179, "youngs_modulus_gpa": 57.04, "mean_coordination": 3.629, "mean_bond_length_angstrom": 1.548, "formation_energy_ev_per_atom": -2.837, "bulk_modulus_gpa": 35.975, "shear_modulus_gpa": 23.079, "failures": [], "structure_from_the_learned_potential": {"cubic_cell_side_angstrom": 10.988, "positions_angstrom": {"Al": [[3.493, 7.605, 5.405], [7.247, 3.994, 1.528], [5.076, 1.331, 8.439]], "B": [[4.351, 6.855, 9.203], [1.026, 1.7, 4.939], [3.901, 4.889, 3.763], [3.762, 9.535, 3.567], [10.051, 8.567, 5.675], [6.798, 7.368, 8.898], [7.619, 5.543, 7.923], [5.551, 2.423, 10.899], [1.722, 5.808, 4.37], [6.029, 9.652, 8.591], [1.357, 7.27, 7.501], [9.263, 2.79, 10.556], [5.603, 9.144, 6.143]], "O": [[1.824, 9.378, 10.84], [2.0, 6.7, 10.97], [7.854, 6.509, 8.895], [10.797, 3.991, 7.297], [7.402, 6.018, 6.657], [3.788, 8.044, 9.604], [3.683, 10.877, 3.241], [6.499, 1.819, 7.606], [10.653, 1.708, 4.776], [4.881, 2.43, 9.777], [1.807, 1.761, 3.816], [7.6, 6.436, 4.039], [6.218, 9.96, 5.258], [5.803, 10.812, 9.377], [6.435, 3.759, 5.815], [3.857, 4.935, 2.408], [7.229, 8.188, 2.129], [9.912, 10.073, 9.147], [1.052, 6.545, 3.486], [10.082, 3.648, 9.854], [6.893, 8.724, 9.073], [3.182, 5.948, 4.428], [0.244, 6.562, 7.107], [10.467, 10.43, 0.673], [1.718, 0.285, 1.627], [6.265, 1.389, 0.434], [9.863, 0.609, 7.059], [6.812, 3.48, 3.123], [1.21, 4.921, 5.248], [7.992, 10.431, 10.921], [10.638, 9.173, 6.727], [5.587, 6.789, 8.672], [9.637, 7.161, 2.485], [6.791, 10.664, 2.896], [3.728, 5.652, 9.35], [1.218, 10.801, 7.995], [2.799, 4.094, 0.265], [2.931, 8.928, 4.426], [8.348, 3.201, 0.462], [1.287, 7.886, 8.727], [5.861, 1.526, 4.569], [7.592, 5.674, 1.525], [8.821, 7.996, 5.804], [2.451, 7.309, 6.726], [3.51, 1.091, 7.834], [9.635, 5.485, 5.386], [1.618, 1.673, 6.151], [4.802, 8.797, 3.026], [5.119, 7.935, 5.852], [8.331, 0.5, 4.863], [3.542, 2.22, 1.958], [5.429, 9.708, 7.41], [0.791, 8.764, 2.153], [5.622, 9.793, 0.778], [1.225, 2.295, 8.7], [8.658, 2.685, 6.282], [9.479, 1.463, 10.249], [10.731, 8.549, 4.498], [5.455, 3.578, 0.774], [4.451, 3.864, 4.408], [1.267, 4.839, 9.261], [7.576, 4.21, 8.17]], "Si": [[8.345, 6.481, 5.455], [7.275, 3.082, 7.011], [9.477, 10.872, 10.481], [2.199, 8.046, 10.044], [5.949, 3.146, 4.416], [10.949, 5.216, 6.275], [9.386, 1.374, 5.732], [0.316, 3.624, 8.798], [1.938, 1.235, 7.678], [0.953, 9.962, 1.087], [6.464, 10.857, 10.928], [6.804, 0.215, 4.421], [8.024, 6.837, 2.511], [0.005, 7.756, 3.122], [2.68, 1.025, 2.689], [3.876, 3.681, 1.374], [10.663, 10.39, 7.758], [2.424, 5.3, 10.249], [6.12, 9.328, 2.258]]}}, "structure_relaxed_by_dft": {"cubic_cell_side_angstrom": 11.001, "positions_angstrom": {"Al": [[3.494, 7.613, 5.41], [7.247, 3.997, 1.526], [5.091, 1.337, 8.455]], "B": [[4.351, 6.874, 9.205], [1.043, 1.698, 4.958], [3.906, 4.891, 3.78], [3.775, 9.552, 3.574], [10.072, 8.565, 5.689], [6.816, 7.382, 8.919], [7.632, 5.553, 7.939], [5.565, 2.428, 10.921], [1.726, 5.821, 4.374], [6.049, 9.675, 8.603], [1.343, 7.281, 7.493], [9.244, 2.797, 10.543], [5.612, 9.164, 6.153]], "O": [[1.803, 9.387, 10.843], [2.0, 6.709, 10.967], [7.872, 6.52, 8.91], [10.819, 3.986, 7.294], [7.412, 6.036, 6.674], [3.778, 8.064, 9.596], [3.709, 10.899, 3.251], [6.5, 1.818, 7.596], [10.679, 1.712, 4.805], [4.931, 2.455, 9.779], [1.819, 1.752, 3.829], [7.587, 6.44, 4.048], [6.239, 9.973, 5.266], [5.827, 10.838, 9.393], [6.458, 3.767, 5.811], [3.856, 4.935, 2.423], [7.241, 8.186, 2.127], [9.915, 10.083, 9.167], [1.075, 6.569, 3.482], [10.082, 3.649, 9.852], [6.908, 8.742, 9.083], [3.192, 5.953, 4.448], [0.229, 6.563, 7.103], [10.491, 10.498, 0.669], [1.745, 0.275, 1.634], [6.233, 1.374, 0.467], [9.864, 0.586, 7.065], [6.822, 3.491, 3.125], [1.193, 4.928, 5.233], [8.0, 10.452, 10.949], [10.643, 9.163, 6.757], [5.604, 6.798, 8.71], [9.648, 7.167, 2.525], [6.806, 10.663, 2.899], [3.719, 5.67, 9.334], [1.213, 10.806, 8.008], [2.824, 4.111, 0.254], [2.942, 8.942, 4.431], [8.32, 3.201, 0.434], [1.277, 7.896, 8.723], [5.877, 1.525, 4.569], [7.619, 5.67, 1.534], [8.838, 7.995, 5.788], [2.428, 7.323, 6.707], [3.513, 1.087, 7.885], [9.629, 5.478, 5.389], [1.64, 1.667, 6.17], [4.812, 8.808, 3.027], [5.114, 7.957, 5.869], [8.349, 0.506, 4.861], [3.537, 2.234, 1.963], [5.451, 9.736, 7.421], [0.762, 8.791, 2.149], [5.633, 9.784, 0.772], [1.211, 2.287, 8.713], [8.677, 2.683, 6.3], [9.448, 1.468, 10.22], [10.774, 8.553, 4.522], [5.467, 3.587, 0.79], [4.46, 3.861, 4.416], [1.266, 4.832, 9.271], [7.583, 4.214, 8.174]], "Si": [[8.344, 6.481, 5.46], [7.285, 3.084, 7.014], [9.481, 10.897, 10.492], [2.188, 8.059, 10.041], [5.959, 3.146, 4.417], [10.951, 5.213, 6.272], [9.4, 1.37, 5.745], [0.309, 3.624, 8.802], [1.94, 1.227, 7.7], [0.952, 9.986, 1.085], [6.469, 10.868, 10.952], [6.819, 0.212, 4.423], [8.036, 6.838, 2.525], [0.015, 7.772, 3.136], [2.696, 1.026, 2.699], [3.883, 3.692, 1.377], [10.671, 10.389, 7.776], [2.426, 5.308, 10.245], [6.133, 9.327, 2.257]]}}, "run_times": ["melt and quench on the learned potential PET-MAD-S 1.6 (with VASP's single points, to correct its pressure), 6 runs (97 to 100 atoms): 3,544 to 7,635 s each on 4 vCPUs (AMD EPYC, Intel Xeon).", "r²SCAN+rVV10 relaxation in VASP, 6 runs (97 to 100 atoms): 315 to 943 s each on 16 vCPUs (AMD EPYC).", "r²SCAN response to a field in VASP, 4 runs (97 to 100 atoms): 749 to 1,608 s each on 16 vCPUs (AMD EPYC, Intel Xeon).", "r²SCAN response to a field in VASP (again, by damped steps, as the Born charges had missed their sum rule), 3 runs (100 atoms): 1,914 to 2,230 s each on 16 vCPUs (AMD EPYC).", "r²SCAN+rVV10 force constants in VASP, 4 runs (97 to 100 atoms): 461 to 818 s each on 16 vCPUs (AMD EPYC, Intel Xeon).", "r²SCAN+rVV10 elastic constants in VASP, 5 runs (97 to 100 atoms): 682 to 1,309 s each on 16 vCPUs (AMD EPYC, Intel Xeon).", "HSE06 levels in VASP, 4 runs (97 to 100 atoms): 123 to 192 s each on 16 vCPUs (AMD EPYC, Intel Xeon).", "r²SCAN optical spectrum in VASP, 4 runs (97 to 100 atoms): 514 to 651 s each on 16 vCPUs (AMD EPYC).", "r²SCAN+rVV10 elastic constants in VASP, with no result: 923 s on 16 vCPUs (AMD EPYC)."]}